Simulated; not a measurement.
{"material": "amorphous SiO₂/largely crystalline HfO₂ with an oxide layer of 50% Mo and 50% Tm", "family": "dipole layers between amorphous silica and largely crystalline hafnia", "design": {"dopant": "Mo", "codopant": "Tm", "share": 50}, "added_cations_1e14_per_cm2": {"Mo": 3.63, "Tm": 3.63}, "method": "Learned potentials made this structure. NEP89 quenched the two films, and PET-MAD relaxed them, and then, with every mass set to 25 u, melted the middle of the stack at 5000 K, held it at 3200 K for 4.5 ps, cooled it to 1400 K in 9 ps and then to 100 K, and relaxed it. r²SCAN in our DFT code at 500 eV (PAW, Γ point, dipole correction) then relaxed it for up to 12 steps, towards 0.12 eV/Å. Atoms tagged 0 stayed where the potentials put them, and those tagged 2 moved as one body. The undoped stacks' and crystalline oxides' values were calculated beforehand in our DFT code, with the same PAW files. A threshold shift is the vacuum step of a blank, which is the same stack with a layer of HfO₂, less this stack's. The learned potential is poor for open 4f shells, so it melted Lu in place of Tm, and only the DFT relaxation tells the two apart. There Tm is trivalent, with its 4f electrons held in the core, so their levels are left out of the gap.", "check_against_measurements": {"summary": "This method missed its check against measured shifts twice. At first, against the stack with no layer, only three of La, Al, Y, Mg and Sc had the right sign, where four were asked. The blank was brought in after that, and Ti, Ta, Sr and three lanthanides were tried, the last with Y standing in for them in the melt. Differences between layers were then 0.32 V off (root mean square), where 0.25 was allowed and predicting no change gives 0.44. Against the blank, ten of the 11 shifts were too negative, and two of the three measured as positive weren't reproduced. The most negative shift was about twice the largest reported for it, and for the four new elements with negative measured shifts, differences were no better than predicting none. So the check supports a large change's direction, and not its size. Most measured doses are unknown, and two values are inferred from abstracts. The other elements, and the gap, thickness and energy, are unchecked.", "properties": {"threshold shift": {"bar": "missed, with differences between layers 0.32 V off, where 0.25 was allowed and predicting no change gives 0.44, and two of three measured positive shifts not reproduced", "least_change_taken_as_resolved": "0.75 V"}}}, "limits": "There is no silicon channel, gate metal or fixed charge, and the layer was put at the interface by hand. The potentials have no explicit long-range electrostatics. PET-MAD's energies favour large dipoles more than r²SCAN's do, so it probably exaggerates differences between layers. The slab's free faces can set its gap. The melt's height is fixed by an assumed volume for each oxide, which the added thickness mostly repeats.", "caution": "Some of these results are doubtful; see the notes after them.", "zero_of_the_shifts": "The blank only adds HfO₂ to HfO₂, which should shift nothing, yet its vacuum step lies 0.26 ± 0.05 V from that of the stack with no layer, for an unknown cause. So the zero of these shifts is unsure by about that much, and those from the blank were mostly more negative than the measured ones. This layer's mean shift is negative from the blank and positive from the stack with no layer, so the calculation doesn't show which way it moves a threshold.", "cells": 126, "threshold_shift_V": {"mean": -0.023, "standard_error": 0.073}, "added_thickness_angstrom": {"mean": 3.488, "standard_error": 0.024}, "slab_gap_r2SCAN_plus_HSE06_opening_eV": {"mean": 3.313, "standard_error": 0.047}, "energy_per_cation_from_crystalline_oxide_eV": {"mean": -0.068, "standard_error": 0.037}, "single_cells_shifts_V": [-0.2, -0.22, -0.46, 0.48, 0.64, 0.44, 0.65, -1.66, 0.49, 0.6, -0.91, -0.04, -0.77, -1.51, -0.48, 0.65, -0.86, -1.0, 0.81, 1.46, -1.24, 0.85, -0.41, 0.24, 1.11, 1.47, -0.43, 0.24, -0.02, 0.67, 1.76, -1.66, -1.35, 0.57, -0.43, 0.63, -0.67, -0.08, 0.4, 0.14, -0.53, 1.09, -0.17, -0.3, 0.77, 0.56, 0.84, -0.55, -1.44, -0.08, 0.86, 0.82, 0.01, 0.79, 0.03, 0.82, -0.8, 0.94, -0.88, -0.02, -0.12, 2.05, 0.74, -0.13, 0.37, 0.38, 1.2, -0.65, -0.53, 0.26, -1.63, 1.25, 1.57, 0.79, -0.3, -1.88, -0.29, -0.43, -1.6, -0.87, -0.65, 0.17, -0.25, 0.24, -0.33, 0.19, -0.08, 0.47, -0.3, -0.47, -0.02, 0.55, -0.2, -0.04, 0.44, 1.68, -1.35, -0.94, -0.13, -0.65, -0.67, 0.74, 0.35, 1.15, 0.08, 0.61, -0.32, -0.48, -1.37, -0.46, -1.1, 1.59, -0.79, -0.58, 0.29, -1.22, -0.61, -0.81, -0.43, -0.35, 0.44, -0.05, -0.26, -0.66, 0.65, 0.2], "report": "Means over 126 cells, each ± its standard error. Learned potentials melted, quenched and relaxed them, and r²SCAN relaxed their middles further.\nLeft out: 1 because the gap was under 0.2 eV; 1 because an atom of the melt reached an outer face.\nThreshold shift from the blank: −0.02 ± 0.07 V. Single cells scatter by 0.82 V, with quartiles of −0.55, −0.06 and +0.60 V.\nThat is a dipole of −0.01 ± 0.03 D for each added cation, counted positive where the hafnia's side is positive.\nFrom the stack with no layer, the shift would be +0.24 ± 0.07 V. The check against measurements didn't settle which zero is better. The two zeros give opposite signs here.\nFormal ionic charges on the same atoms, with no electronic screening, would give +0.69 ± 0.32 V from the blank.\nIn 4 of the cells, HSE06 at fixed atoms moves the shift by −0.02 ± 0.02 V. That isn't included.\nNo measured shift was compared for Mo.\nNo measured shift was compared for Tm.\nMo: effective coordination number 4.1, with Mo–O bonds of 1.79 Å. Of its oxygens, 13% also bind Si and 45% Hf. Its depths have a standard deviation of 1.6 Å.\nTm: effective coordination number 5.3, with Tm–O bonds of 2.21 Å. Of its oxygens, 32% also bind Si and 47% Hf. Its depths have a standard deviation of 2.2 Å.\nAgainst the stack with no layer, Si–O–Si bridges change by −0.4 ± 0.2 a cell, and oxygens on just one Si by +0.9 ± 0.4. Against the blank, whose HfO₂ itself opens about two bridges, they change by +1.7 ± 0.2 and −3.2 ± 0.4.\nThickness added to the stack with no layer: +3.49 ± 0.02 Å. The melt was held 3.40 Å taller, by an assumed 46.8 Å³ for each added cation with its oxygen, so this thickness mostly repeats an input.\nGap of the whole slab: 3.31 ± 0.05 eV, against 5.10 in the blank. It is r²SCAN's mean of 2.27 eV, plus the 1.04 eV that HSE06 adds in 4 of the cells.\nIn r²SCAN the highest filled state lies 95% on O, with 36% in the two unmelted outer layers. In r²SCAN the lowest empty state lies 58% on Mo, 38% on O, with 0% in the two unmelted outer layers. A state's shares are as our DFT code divides it among the atoms, and another division would give other shares.\nEnergy to take in a cation from MoO₃ (space group 52, relaxed in r²SCAN in VASP) and Tm₂O₃ (space group 206, relaxed in r²SCAN in VASP): −0.07 ± 0.04 eV. It includes what the fast quench leaves in the glass.\nThe learned potential is poor for open 4f shells, so it melted Lu in place of Tm, and only the DFT relaxation tells the two apart. There Tm is trivalent, with its 4f electrons held in the core, so their levels are left out of the gap.\nr²SCAN's root mean square force on the melted atoms was 0.21 eV/Å before it relaxed them. The largest force left in a cell has a median of 0.11 eV/Å, and is at most 3.03.", "notes_on_the_results": {"known_limit": "Where our DFT code holds a lanthanide's 4f shell in the core, it uses pslibrary's PAW files with an added f projector. That projector was set by agreement with VASP, so a repeat in VASP isn't wholly independent. "}, "run_times": ["melt and quench of 2 cells with the learned potential PET-MAD, 64 runs (170 atoms): 2,460 to 6,256 s each on 4 vCPUs (AMD EPYC, Intel Xeon).", "r²SCAN relaxation in our DFT code, 127 runs (170 atoms): 142 to 1,276 s each on 16 vCPUs (AMD EPYC, Intel Xeon).", "HSE06 single point in our DFT code, 4 runs (170 atoms): 620 to 1,234 s each on 16 vCPUs (AMD EPYC, Intel Xeon)."]}